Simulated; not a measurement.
{"formula": "K2WBr4F2", "space_group": "C2/m", "property": "relaxed structure and formation energy", "method": {"name": "r²SCAN+U+rVV10 (U = 3 eV on W)", "program": "dft", "known_error": "On oxides and halides with a U in our tests, it missed measured formation enthalpies by 0.03 eV per atom and volumes by 2% on average. Its competing phases and elements may have used any of our builds. Put on one zero, their energies agreed within 0.13 meV per atom in nine of ten, but about one magnetic run in fifty ended in another state."}, "notes": ["DFT took every step of the relaxation. No distortion of lower symmetry was looked for, except any that an order of spins or orbitals brings, so the crystal may be unstable against one.", "The values with spin–orbit coupling rest on a further run, with no atom moved and the spins started along c. All the others leave it out.", "The hull is built from a list of measured and predicted phases of these elements, in the same method. Most of those were relaxed by a learned potential and then loosely by DFT, which in a few left the potential's cell as it was.", "The energies of the metals with a U, and of O₂, F₂ and Cl₂, each have a shift that is fitted to measured formation enthalpies.", "In our tests on fluorides of Cr and Co, the method favoured the metal's higher valence by about 0.2 eV per metal atom, which bears on the energy above the hull.", "The formation energy is relative to bcc K, W's fitted energy, solid Br₂ and F₂'s fitted energy.", "Our list of phases has no other structure of this formula, so none was compared.", "Its gap is called direct or indirect in the zone of the magnetic cell, which is twice as large as the crystal's primitive cell and folds its bands.", "The formation energy isn't corrected for spin–orbit coupling.", "The magnetic orders were compared without spin–orbit coupling, which is strong on W, and can change which is lowest.", "r²SCAN+U+rVV10 can choose the wrong magnetic order, or give one to a crystal that really has none."], "caution": "Some of these results are doubtful; see the notes after them.", "structure": {"cell": {"a": 11.559, "b": 7.354, "c": 7.235, "beta": 129.29}, "sites": [["K", "4i", 0.2534, 0, 0.6965], ["W", "2a", 0, 0, 0], ["Br", "8j", 0.0362, 0.2465, 0.7894], ["F", "4i", 0.2107, 0, 0.2761]], "relaxed_in": "r²SCAN+U+rVV10 (U = 3 eV on W)", "before_relaxation": {"source": "a calculated one from the Alexandria database", "space_group": "C2/m", "cell": {"a": 11.901, "b": 7.678, "c": 6.796, "beta": 118.44}, "sites": [["K", "4i", 0.2854, 0, 0.7191], ["W", "2a", 0, 0, 0], ["Br", "8j", 0.0672, 0.243, 0.8103], ["F", "4i", 0.1725, 0, 0.2701]]}}, "values": {"formation_energy_eV_per_atom": -1.821, "energy_above_hull_meV_per_atom": 11, "band_gap_eV": 1.93, "gap_is_direct": false, "least_direct_gap_eV": 2.01, "density_g_per_cm3": 4.32, "volume_Å3_per_atom": 26.44, "magnetic_order": "antiferromagnetic", "kind_of_order_is_decided_in_this_method": true, "net_moment_μB_per_formula_unit": 0.0, "band_gap_with_spin_orbit_eV": 1.91, "dimensions_of_bonding": 3, "is_polar": false, "nearest_neighbours_Å": {"W–F": 1.94, "W–Br": 2.57, "K–F": 2.76}, "neighbours": {"K": "1 F at 2.76 Å and 8 Br at 3.43 to 3.49 Å", "W": "2 F at 1.94 Å (180° apart) and 4 Br at 2.57 Å [WF₂Br₄ octahedron]", "Br": "1 W at 2.57 Å and 4 K at 3.43 to 3.49 Å", "F": "1 W at 1.94 Å and 1 K at 2.76 Å"}, "shortest_distances_of_other_pairs_Å": {"K–W": 3.91}, "lowest_mixture_of_other_formulas": [{"formula": "K2WBr6", "space_group": "I4/m", "share_of_atoms": 0.643, "formation_energy_eV_per_atom": -1.257, "structure_is_from": "our own calculations"}, {"formula": "K2WF7", "space_group": "P2_1/c", "share_of_atoms": 0.318, "formation_energy_eV_per_atom": -3.028, "structure_is_by_analogy": true}, {"formula": "KBr", "space_group": "Fm-3m", "share_of_atoms": 0.032, "formation_energy_eV_per_atom": -1.979, "structure_is_from": "the Materials Project"}, {"formula": "W", "share_of_atoms": 0.008}], "energy_above_that_mixture_meV_per_atom": 11}, "notes_on_the_results": {"notes": ["The crystal's relaxation moved far from the starting structure.", "Started from a learned potential's guess instead, DFT relaxes the crystal into another form, which isn't clearly lower.", "The lowest calculated mixture of competing phases rests on the fitted energy of W, with which that metal's compounds are usually off by 0.1 eV for each of its atoms, and seldom by over 0.3. Alloys and other metal-rich compounds of W are left out in r²SCAN+U+rVV10, and one of them might lower the mixture.", "Occupations of the d shells' natural orbitals, out of 1 for each spin, with U = 3 eV on W: W, majority 0.99 × 2, 0.42, 0.33, 0.22 and minority 0.38, 0.30, 0.17, 0.15, 0.13.", "The electrons with a U may settle in several states, and this is the lowest that a search found in this cell.", "The gap in r²SCAN+U+rVV10 may be too narrow, but a U on Mo or W can also open a gap in a crystal that is really a metal."]}, "run_times": {"relaxation_and_ground_state": ["The learned potential PET-MAD, first guess at the structure, which DFT may not use (9 atoms): 14 s on 4 vCPUs (AMD EPYC).", "r²SCAN+U+rVV10 single point, 9 runs (9 atoms): from 7 s to 17 s (both of those: 48 k-points, spin-polarised, light settings) on 4 vCPUs, summing to 2.0 min.", "r²SCAN+U+rVV10 single point, 16 runs (spin-polarised): from 4 s (9 atoms, 120 k-points, light settings) to 16 s (18 atoms, 63 k-points, light settings) on 16 vCPUs, summing to 2.2 min.", "r²SCAN+U+rVV10 search for the lowest filling of the orbitals, 3 runs (spin-polarised, light settings): from 52 s (18 atoms, 8 k-points) to 4.2 min (9 atoms, 16 k-points) on 4 vCPUs (Intel Xeon), summing to 9.1 min.", "r²SCAN+U+rVV10 relaxation, 2 runs (9 atoms, 36 k-points): 17 s (4 steps) and 20 s (8 steps) on 4 vCPUs (Intel Xeon).", "r²SCAN+U+rVV10 relaxation, 6 runs (9 atoms): from 6 s to 14 s (both of those: 180 k-points, 2 steps) on 16 vCPUs, summing to 54 s.", "r²SCAN+U+rVV10 single point with band energies, 3 runs (18 atoms, spin-polarised): from 8 s (12 k-points, bands at 13 k-points) to 54 s (90 k-points, bands at 88 k-points) on 16 vCPUs, summing to 78 s.", "r²SCAN+U+rVV10+SOC single point with band energies (18 atoms, 12 k-points, bands at 13 k-points): 80 s on 16 vCPUs (Intel Xeon).", "Together these used 2.3 vCPU-hours."]}}